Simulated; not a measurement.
{"formula": "RbKTeF6", "space_group": "P3", "property": "spin–orbit splittings at the band edges", "method": {"name": "r²SCAN with spin–orbit coupling", "program": "dft", "known_error": "In our tests on 11 semiconductors with no atom heavier than tellurium, r²SCAN's split-off energies were typically 5% under the measured ones (in Carrier and Wei, arXiv:cond-mat/0403409), while its gaps are usually too narrow, and its spin splittings have had only one test against measurement (Sakano et al., arXiv:1205.3005)."}, "notes": ["The bands, and so the gap, were made self-consistent with spin–orbit coupling, with no atom moved.", "Coordinates of k are in the reciprocal axes of the conventional cell.", "The remaining notes are on the crystal's structure and ground state.", "The gap of a halide in r²SCAN is typically 25 to 35% too narrow, by our tests.", "With spin–orbit coupling a gap in r²SCAN is usually too narrow, so it needn't be nearer the real one than the gap without."], "structure": {"cell": {"a": 6.452, "c": 4.193}, "sites": [["Rb", "1a", 0, 0, 0], ["K", "1b", "1/3", "2/3", 0.3751], ["Te", "1c", "2/3", "1/3", 0.7498], ["F", "3d", 0.0297, 0.4316, 0.8722], ["F", "3d", 0.4068, 0.2617, 0.4434]], "relaxed_in": "r²SCAN", "starting_structure": "a calculated one from the Alexandria database"}, "values": {"r²SCAN_gap_without_the_coupling_eV": 5.32, "r²SCAN_gap_with_the_coupling_eV": 5.1, "valence_top_at": "H", "conduction_bottom_at": "near k = (0.01, 0.39, 0)", "valence_spin_splitting_meV": 5, "conduction_spin_splitting_meV": 66, "conduction_spin_splitting_coefficient_α_eV_Å": 0.3}, "ground_state": {"method": "r²SCAN", "program": "dft", "energy_above_hull_meV_per_atom": 11, "magnetic_order": "none"}, "notes_on_the_results": {"notes": ["Without the coupling, the conduction edge at M has three levels within 742 meV. With it, the second pair of levels there lies 665 meV higher than the first, and the third 1.09 eV higher. The closest fit to one threefold level has a split-off energy of 682 meV. That doesn't count as a value, since levels so far apart may be unrelated, and fit by chance.", "Without the coupling, the valence edge isn't a threefold level that lies clear of the other bands, so it gets no split-off energy.", "Spins at the valence edge: the band's two branches lie 4.9 meV apart. The edge is a valley away from the k-points at which time reversal makes them meet, so it has no linear coefficient.", "Spins at the conduction edge: the band's two branches lie 66 meV apart. The edge lies 0.118 Å⁻¹ from M, where time reversal makes them meet, and 16 meV lower than the band there. Near M they part by 2αk, with a linear coefficient α of 0.30 eV Å roughly along [2 1 −1], 0.14 roughly along [0 3 1], and next to nothing at right angles to both. The spins mix Rashba's pattern with Dresselhaus's. Their component along any one axis makes up at most 77% of their squared length, with each direction of k weighted by its splitting squared. The points that are equivalent to it, or nearly, have other axes, and over them all the share is 39%. Rashba's pattern makes up 47% of the spins' squared length, with the same weights."]}, "run_times": {"this_property": ["r²SCAN+SOC single point with band energies (9 atoms, 72 k-points, with a search for the band edges over many further k-points): 24 s on 16 vCPUs (Intel Xeon)."]}}